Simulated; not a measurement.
{"formula": "K2Hg(CN)4", "space_group": "Fd-3m", "property": "relaxed structure and ground state", "method": {"name": "B3LYP", "program": "dft", "in_general": "The crystal is relaxed with density functional theory in a plane-wave PAW code, using B3LYP, a hybrid functional that was fitted to molecules, with a fifth of exact exchange, with spin. DFT starts from a learned potential's guess (PET-MAD or PET-OMat) where that lies near the starting structure, and from the starting structure too where the guess goes far. A few collinear magnetic orders are tried wherever a moment survives, and the relaxation keeps the starting symmetry unless such an order lowers it. All this is at 0 K, for perfectly ordered crystals, without zero-point energy, spin–orbit coupling, a Hubbard U or long-range dispersion forces. Here r²SCAN relaxes each crystal first and searches its magnetic orders. B3LYP then relaxes it again on a coarser k-mesh, and its energy is corrected to the usual mesh by the change that r²SCAN shows between the two. In HSE06, where we tested it, that leaves an error of about 2 meV per atom in an insulator, and up to 20 in a metal. Where both functionals give a crystal no moments and a gap of over 0.15 eV, and r²SCAN shows that the coarser mesh displaces its structure, that is corrected in the same way."}, "structure": {"origin_choice": 2, "cell": {"a": 13.055}, "sites": [["K", "16c", 0, 0, 0], ["Hg", "8b", 0.375, 0.375, 0.375], ["C", "32e", 0.2766, 0.2766, 0.2766], ["N", "32e", 0.2255, 0.2255, 0.2255]], "relaxed_in": "B3LYP", "starting_structure": "a calculated one from the Materials Project", "before_relaxation": {"space_group": "Fd-3m", "origin_choice": 2, "cell": {"a": 13.026}, "sites": [["K", "16c", 0, 0, 0], ["Hg", "8b", 0.375, 0.375, 0.375], ["C", "32e", 0.2771, 0.2771, 0.2771], ["N", "32e", 0.2251, 0.2251, 0.2251]]}}, "values": {"volume_Å3_per_atom": 25.29, "density_g_per_cm3": 2.29, "formation_energy_eV_per_atom": -0.054, "band_gap_eV": 7.73, "least_direct_gap_eV": 7.82, "magnetic_order": "none"}, "notes_on_the_results": {"notes": ["Relaxed K₂Hg(CN)₄: space group Fd-3m, 22 atoms in the primitive cell, 25.29 Å³ per atom, 2.29 g/cm³", "Neighbours: K has 6 N at 2.98 Å [KN₆ octahedron, angles 77 to 103°]. Hg has 4 C at 2.22 Å [HgC₄ tetrahedron]. C has 1 N at 1.16 Å and 1 Hg at 2.22 Å (N–C–Hg 180°). N has 1 C at 1.16 Å and 3 K at 2.98 Å.", "Formation energy: −0.054 eV per atom, from bcc K (space group Im-3m), solid Hg (space group R-3m), graphite (space group P6_3/mmc) and N₂ molecules.", "Magnetism: no moments.", "r²SCAN had relaxed the crystal to 23.95 Å³ per atom.", "Band gap (B3LYP): 7.73 eV, indirect, from X to Γ. The least direct gap is 7.82 eV, at Γ. On this structure r²SCAN's gap is 6.42 eV, and its least direct gap is 6.50 eV."]}, "run_times": {"this_calculation": ["The learned potential PET-MAD, first guess at the structure, which DFT may not use (22 atoms): 12 s on 4 vCPUs (Intel Xeon).", "r²SCAN single point, 4 runs (22 atoms): from 6 s (2×2×2 k-mesh) to 12 s (16 k-points, spin-polarised) on 4 vCPUs (AMD EPYC), summing to 34 s.", "r²SCAN relaxation (22 atoms, 16 k-points, 4 steps): 10 s on 4 vCPUs (AMD EPYC).", "B3LYP relaxation (22 atoms, 2×2×2 k-mesh, 6 steps): 28 s on 16 vCPUs (AMD EPYC).", "r²SCAN single point with band energies, 2 runs (22 atoms, 16 k-points): 6 s (bands at 22 k-points) and 6 s (bands at 18 k-points) on 16 vCPUs (AMD EPYC).", "r²SCAN single point with band energies (22 atoms, 16 k-points, bands at 17 k-points): 10 s on 4 vCPUs (AMD EPYC).", "B3LYP single point (22 atoms, 2×2×2 k-mesh): 7 s on 16 vCPUs (AMD EPYC).", "Together these used 17 vCPU-minutes."]}}